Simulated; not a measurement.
{"film": "amorphous In–Ga–Zn oxide (In:Ga:Zn = 1:2:1)", "defect": "one added H", "method": "Plane-wave PAW DFT in VASP 6.6.1, with the potentials In_d, Ga_d_GW, Zn, O and H, at 450 eV, in a periodic amorphous cell of about 72 metal atoms, made self-consistent at the one k-point (¼, ¼, ¼). Each run begins with a rough one in PBEsol, which in a charged cell gives a BRMIX warning, as it starts from neutral atoms. Every run is a single point at a structure that r²SCAN relaxed in our DFT code, in a cell that a learned potential had quenched. A defect's structure is a minimum from a search about one site. It needn't be the lowest there, nor its charge the stable one. The cell has one defect for about 100 O, and a uniform background cancels any charge. Its O are matched to the perfect film's by the least movement, which also names any vacant site, and a distance from the defect is from the nearest of that site and its H. r²SCAN and LAK are meta-GGAs, and HSE06 is a screened hybrid. A quadrupole coupling, as NMR sees it, is C_Q = eQV_zz/h, where V_zz is the largest principal value in size of the electric field gradient at the nucleus, with the atoms at rest and no spin. η is that tensor's asymmetry, from 0 to 1, and near 1 the sign of C_Q means little. Q is 2.85783 for ²H, −25.58 for ¹⁷O, 772 for ¹¹⁵In, 107 for ⁷¹Ga and 122 for ⁶⁷Zn, in mb (Pyykkö, Mol. Phys. 116, 1328, 2018), the last good to 8%. The cores are frozen, so their polarisation is left out. The atoms described are any H, any hydroxyl's O, the nearest metal to any H on metal and, where electrons are trapped, the nearby metal or pair of metals whose spheres gain most s electrons in r²SCAN. Beside an H, those must also match the metals that hold the electrons in our DFT code. If that leaves no O or no metal, the most changed one is added, which is that within 4 Å whose 1s level the defect moves most, up or down. In, Ga and Zn count as bonded to O within 2.65, 2.35 and 2.5 Å, and to H within 2.45, 2.2 and 2.25, and H to O within 1.3.", "film's_making": "The film is modelled by 8 cubic, periodic and stoichiometric cells of 171 atoms, with no surface and no hydrogen of their own. A learned potential cooled each from a melt, at 10 K/ps from 1,900 to 700 K, at no pressure. r²SCAN relaxed the cells to zero pressure, though a cube keeps a shear stress of about 1 GPa, and aged them: it put a vacancy (neutral, and +2) or a proton at each O, or a hydride beside each metal atom, relaxed, undid that and relaxed again, and kept any form that was over 0.04 eV lower with no O–O or metal–metal bond. A wider search can still find lower ones. A sputtered or ALD film isn't made so, and its structure may differ.", "known_errors": "Against PySCF's r²SCAN with all electrons in 11 small molecules, the gradients at In, Ga and Zn were on average 10 to 12% too small with the usual potentials, and 2 to 4% with semicore ones, which free the next s and p shells. With either they were about 4% too small at O, and 3% too large at H. In four cells of amorphous InGaZnO₄, semicore potentials raised In's by 10%, Ga's by 9% and Zn's by 4%. No value here is corrected for that. In five defects' cells with the usual potentials, a cutoff of 600 eV or four k-points moved an element's in r²SCAN by under 1% on average. No larger cell was tried, and no second code has repeated a film.", "lab_check": "Against seven measured couplings of Zn, Ga and O in crystalline oxides and hydroxides, r²SCAN's median miss was 20%, which misses our bar of 15%, LAK's 20% and HSE06's 18%. r²SCAN's were 20 to 26% too small at three Ga, 43% at the one Zn, and up to 17% too large at three O. With semicore potentials, which we tried afterwards, its median miss was 18%. We found none at In or H, or in a film.", "series": "Quadrupole couplings: added H atoms in amorphous In–Ga–Zn oxide (In:Ga:Zn = 1:2:1)", "cell": {"name": "cell 4, site 139", "atoms_with_no_defect": "In18 Ga36 Zn18 O99", "side_Å": 12.97, "film's_density_g/cm³": 5.66}, "charge": "−1", "hydrogen_is": "a hydroxyl", "atoms_within_4_Å_of_the_defect_or_described_below,_by_their_numbers_in_this_cell,_xyz_in_Å": "H 171: 0.00 0.00 0.00; O 153: 0.22 0.33 0.88; Zn 71: 2.08 0.66 0.57; Ga 30: -1.19 1.73 1.26; O 129: -2.33 0.30 0.82; O 75: 0.58 -1.32 -2.18; O 115: 2.46 -1.25 0.05; O 126: -0.62 2.77 -0.22; Zn 55: -0.50 -2.55 -1.25; In 10: -1.91 -1.69 1.48; Ga 48: -2.82 0.00 -0.96; O 95: -0.33 -2.90 0.69; Ga 47: 2.37 -0.88 -1.75; O 127: 2.46 1.01 -1.61; O 118: -2.40 -1.93 -0.76; Zn 54: 1.62 -2.71 0.99; O 169: -2.01 0.08 -2.67; O 139: -0.31 1.70 3.06; Ga 50: -0.44 -0.53 -3.49; O 83: 2.11 2.87 0.82; O 92: -3.07 1.98 -1.35; O 147: -1.43 -1.13 3.51; In 6: 0.76 6.03 -1.17; Ga 42: 0.68 3.98 0.37", "about_this_form": ["Its H is bonded as at charge +1, and metals nearby trap the two further electrons. Except in Ga-rich films with no In, such forms nearly always lie over their site's form at +1 in HSE06, even with the Fermi level at the conduction edge.", "The film doesn't go back once this defect is undone, so its changes include a lasting rearrangement."], "nuclei": [{"nucleus": "²H of atom 171", "is": "a hydroxyl's H", "neighbours_(and_how_many_O_each_metal_has)": "nearest O at 0.967 and 2.48 Å; its O has Zn at 1.91 Å (5 O), Ga at 2.02 Å (5 O)", "C_Q_MHz": {"r²SCAN": 0.302, "LAK": 0.303, "HSE06": 0.304}, "η": {"r²SCAN": 0.06, "LAK": 0.07, "HSE06": 0.06}}, {"nucleus": "¹⁷O of atom 153", "is": "a hydroxyl's O", "neighbours_(and_how_many_O_each_metal_has)": "Zn at 1.91 Å (5 O), Ga at 2.02 Å (5 O); H at 0.967 Å", "from_the_defect_Å": 0.97, "in_the_perfect_film": "Ga at 1.85 Å (5 O), Ga at 1.86 Å (4 O), Zn at 1.90 Å (4 O)", "moved_from_there_Å": 1.85, "in_the_perfect_film_in_r²SCAN": {"C_Q_MHz": 5.57, "η": 0.42}, "C_Q_MHz": {"r²SCAN": -7.23, "LAK": -7.56, "HSE06": -7.23}, "η": {"r²SCAN": 0.59, "LAK": 0.51, "HSE06": 0.61}}, {"nucleus": "¹¹⁵In of atom 6", "is": "a metal with a share of the trapped electrons", "neighbours": "O at 2.09, 2.12 and 2.21 Å; nearest metal Ga at 2.56 Å", "from_the_defect_Å": 6.19, "in_the_perfect_film": "O at 2.05, 2.09, 2.12, 2.14 and 2.18 Å; nearest metal Ga at 3.01 Å", "moved_from_there_Å": 0.67, "s_electrons_gained_in_r²SCAN": 0.16, "in_the_perfect_film_in_r²SCAN": {"C_Q_MHz": -104, "η": 0.93}, "C_Q_MHz": {"r²SCAN": -394, "LAK": -401, "HSE06": -420}, "η": {"r²SCAN": 0.56, "LAK": 0.53, "HSE06": 0.54}}, {"nucleus": "⁷¹Ga of atom 42", "is": "a metal with a share of the trapped electrons", "neighbours": "O at 1.87, 1.88 and 1.93 Å; nearest metal In at 2.56 Å", "from_the_defect_Å": 4.06, "in_the_perfect_film": "O at 1.80, 1.81, 1.86 and 1.88 Å; nearest metal Ga at 2.99 Å", "moved_from_there_Å": 0.27, "s_electrons_gained_in_r²SCAN": 0.08, "in_the_perfect_film_in_r²SCAN": {"C_Q_MHz": -21.9, "η": 0.24}, "C_Q_MHz": {"r²SCAN": -17.9, "LAK": -19.6, "HSE06": -18.8}, "η": {"r²SCAN": 0.89, "LAK": 0.81, "HSE06": 0.88}}], "other_atoms_within_4_Å": {"columns": "the atom (and its neighbours), its distance from the defect in Å, C_Q in MHz in the perfect film in r²SCAN, the same here in r²SCAN, LAK and HSE06, and η here in r²SCAN", "rows": ["Zn 71 (5 O, was 4 O) 2.26 -24.0 32.6 33.2 32.7 0.50", "Ga 30 (5 O) 2.45 -25.0 -13.6 -13.3 -14.0 0.84", "O 129 (InGa2) 2.49 4.37 3.10 2.93 3.24 0.54", "O 75 (Ga2Zn) 2.61 5.57 5.15 4.74 5.35 0.36", "O 115 (GaZn2) 2.76 4.97 4.37 4.10 4.49 0.88", "O 126 (Ga3, was InGa2) 2.85 6.67 5.46 5.10 5.68 0.30", "Zn 55 (4 O) 2.88 19.3 25.2 25.7 25.7 0.48", "In 10 (6 O) 2.95 205 -165 -163 -173 0.81", "Ga 48 (5 O) 2.98 21.5 -11.6 -11.6 -12.1 0.46", "O 95 (In2Zn2) 3.00 2.88 2.43 2.36 2.52 0.78", "Ga 47 (4 O) 3.08 -16.0 -17.6 -17.6 -18.5 0.43", "O 127 (In2GaZn, was InGaZn) 3.11 3.93 3.96 3.59 4.23 0.46", "O 118 (InGa2Zn) 3.17 -3.46 -3.18 -3.08 -3.28 0.49", "Zn 54 (4 O) 3.31 26.8 30.1 30.6 30.4 0.52", "O 169 (Ga3) 3.35 6.11 5.15 4.75 5.40 0.45", "O 139 (Ga3) 3.51 5.79 6.47 6.05 6.66 0.20", "Ga 50 (4 O) 3.56 15.2 12.7 12.8 13.3 0.86", "O 83 (InGa2Zn, was InGa2) 3.65 -3.81 -2.71 -2.52 -2.86 0.68", "O 92 (Ga3Zn) 3.90 -3.17 2.22 2.09 2.32 0.69", "O 147 (In2GaZn) 3.95 -3.08 3.42 3.13 3.52 0.89"]}, "run_times": ["r²SCAN ground state, with core levels and field gradients, in VASP, 2 runs (171 to 172 atoms): 735 to 1,137 s each on 16 vCPUs (AMD EPYC, Intel Xeon).", "LAK ground state, with core levels and field gradients, in VASP (172 atoms): 664 s on 16 vCPUs (AMD EPYC).", "HSE06 ground state, with core levels and field gradients, in VASP (172 atoms): 2,766 s on 16 vCPUs (Intel Xeon)."]}